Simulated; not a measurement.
{"fragment": "SiH3SiH2", "formula": "Si2H5", "covered_by": "C6H6*, 3 in the cell, or 1.8 a nm²", "abbreviations": {"C6H6": "benzene, C6H6"}, "face": "tetragonal MoSi₂(112)", "about": "Part of a network of reactions for the thermal atomic layer deposition of MoSi2 on itself. The slab was cut from the crystal at rev-vdW-DF2's lattice (a = 3.215, c = 7.867 Å), and is 8.3 Å thick, with its lowest 57% of atoms held and Si outermost. In rev-vdW-DF2 it had the lowest surface energy of 19 endings of 9 low-index faces that aren't polar, each in its smallest cell, at chemical potentials midway between those of the film's equilibria with its two neighbouring solids. In rev-vdW-DF2's tests of this slab with Cl, CO and an adatom, a finer k-mesh than the energies' moved an energy of adsorption by up to 0.02 eV (1.8%), a wider cell (where the site was the same) by 0.03 eV (2.3%), and more held layers by 0.09 eV (7.4%), where the percentages are of those energies' mean size. Its outer atoms shift off their symmetric places, in patterns that lie within 0.02 eV a cell of one another. The film is taken to be this form of the crystal, though it may grow in another, or be amorphous.", "method": "Plane-wave PAW DFT in our DFT code. rev-vdW-DF2 made the structures and vibrations, from starts that learned potentials proposed, and r²SCAN+rVV10, optB88-vdW and RPBE are single points on those structures. optB88-vdW is close kin to rev-vdW-DF2, so their agreement shows little. RPBE has no dispersion, so it binds large fragments too weakly, to the slab and to each other. A star marks what is adsorbed. Energies are electronic, with no zero-point energy unless they say so. PET-MAD ran with D3 dispersion. The slab is Mo32Si80, with its lowest 64 atoms held, in a cell of 1.65 nm² by 25 Å, with a dipole correction. Its k-mesh is 2×2 shifted for structures and 2×2 shifted for energies, which are extrapolated from a Gaussian smearing of 0.2 eV. Each energy had a search for lower electronic states. rev-vdW-DF2's also tested for a magnet, and the other methods have spin only where it found one. In a bond or a structure the slab's atoms are marked (s) and the layer's (l), and z is from the slab's highest atom under the layer alone. Atoms count as bonded within 1.22 times the sum of their covalent radii plus 0.1 Å, and hollows of different stacking aren't told apart. Wavenumbers are with the slab held still, so by the reduced mass the stretch of a bond to one of its atoms is too low, by up to about half where that atom is much the lighter. The layer is held still too, so the stretch of a heavy atom's bond to one of its light atoms can be several times too low. The layer's copies are spectators, and whatever the equation names is added to them. Every structure has that same count, which stay whole on the slab but are arranged anew, and its energy is taken against the layer alone, as its own search arranged it, which needn't be the lowest way. What is added can squeeze the spectators into the rest of a small cell, which can cost more than on a wide face at this coverage. Only a metal atom that is added, bare or in a complex, may bond to spectators, and not if one of its ligands is their like. Any other bond to one counts as another species, and so as another step. Whether such a layer would form, or last at a process's temperature, isn't tested here.", "the_layer_alone_in_rev-vdW-DF2": {"copies_by_their_bonds": {"C to 1 Si (×2)": 3}}, "known_errors": ["Against 9 binding energies of H, O and small molecules on Ru, Rh and Ir, derived from measurements, the mean absolute error was 0.33 eV (29% of the mean size) in rev-vdW-DF2, 0.49 (43%) in r²SCAN+rVV10, 0.33 (29%) in optB88-vdW and 0.29 (25%) in RPBE. In rev-vdW-DF2, all of them were too strong. RPBE's error is mostly that of NH₃ and two alkanes, which it binds too weakly or not at all. In rev-vdW-DF2, 7 differences between them of over 0.2 eV (0.61 on average) were 25% off, and 100% had the right sign. So rev-vdW-DF2 missed our pass mark (0.2 eV and 25%, with differences under 50% off and 85% right in sign). Trends between faces are barely tested. No measured case had a halogen, a precursor or a large ligand, or was on Mo or a compound.", "That check is of clean faces. Among spectators only two values were checked, water's binding among O on Ru and CO's barrier to burning among O on Rh (with 0.44 of a layer, against the measured 0.5), and the mean absolute error was 0.18 eV (20% of the mean size) in rev-vdW-DF2, 0.33 (37%) in r²SCAN+rVV10, 0.18 (21%) in optB88-vdW and 0.27 (30%) in RPBE. These are too few for a pass.", "A lower arrangement may exist. A fragment that is no step's reactant has seldom had such a start.", "Of 161 random states and tops on covered faces, a search twice as long from another seed found one lower by over 0.1 eV for 29 (18%), by 1.12 eV at most, and only a higher one for 25. It found one for 1 of the 2 that had none.", "In 14 random cases with no spin in the narrower cells, VASP's r²SCAN+rVV10 gave the saddles' heights over their two ends within 0.008 eV of this program's on average (1.0% of their mean size), and 0.04 eV at worst."], "search": "The learned potential PET-MAD relaxed 128 starts, and then 64 changes to the lowest. Some were set aside, as a spectator rose out of contact with the slab (34 starts); it bonded to a spectator (7 starts); it broke up (3 starts); a spectator broke up (2 starts). Another learned potential relaxed the lowest again. DFT relaxed 4 of the proposed structures.", "reaction": "2 SiH4(g) → SiH3SiH2* + 1.5 H2(g)", "its_energy_eV": {"covered": {"rev-vdW-DF2": -0.77, "r²SCAN+rVV10": -0.74, "optB88-vdW": -0.83, "RPBE": 0.03, "range": "0.86 eV, 145% of their mean size (0.09 eV without RPBE)", "signs": "too near zero to tell"}, "clean": {"rev-vdW-DF2": -0.91, "r²SCAN+rVV10": -0.96, "optB88-vdW": -0.94, "RPBE": -0.37}}, "rise_from_the_clean_face_eV": {"rev-vdW-DF2": 0.15, "r²SCAN+rVV10": 0.22, "optB88-vdW": 0.1, "RPBE": 0.4, "range": "0.30 eV, 138% of their mean size (0.12 eV without RPBE)", "signs": "agree"}, "in_rev-vdW-DF2": {"bonded": "Si to 1 Si", "bonded_on_the_clean_face": "Si to 1 Si", "bonds_to_the_slab_Å": {"Si1–Si(s)": [2.37]}, "own_bonds_Å": {"Si1–H2": 1.51, "Si1–H3": 1.5, "Si1–Si4": 2.36, "Si4–H5": 1.5, "Si4–H6": 1.5, "Si4–H7": 1.5}, "bader_charge_e": -0.08, "bader_charges_e": {"Si1": 1.26, "H2": -0.64, "H3": -0.64, "Si4": 1.89, "H5": -0.65, "H6": -0.65, "H7": -0.65}, "work_function_eV": {"the_layer_alone": 4.27, "with_it": 4.41}, "wavenumbers_cm-1": "50 60 86 111 150 257 357 415 462 481 639 670 834 891 901 910 2075 2093 2115 2126 2132", "to_the_nearest_spectators_Å": ["Si1–H(l) 2.83", "Si1–H(l) 2.85", "H2–H(l) 3.62"], "structure_Å": "Si1 0.00 0.00 2.30; H2 -0.81 0.96 3.14; H3 -0.50 -1.38 2.65; Si4 2.26 0.07 2.97; H5 2.41 0.53 4.39; H6 3.07 0.99 2.10; H7 2.85 -1.30 2.86; Si(s) -0.30 0.36 -0.02; H(l) -2.76 -0.65 2.32; H(l) 0.76 2.74 2.38; H(l) -3.37 3.44 2.51"}, "notes": ["Some of the clean face's values are from a cell of another width."], "run_times": ["a search for a fragment's layers with the learned potential PET-MAD (172 atoms): 1,796 s on 16 vCPUs (AMD EPYC).", "anneals by molecular dynamics, and relaxations with a learned potential, and not DFT (148 atoms): 67 s on one shared H100.", "relaxations with a learned potential, and not DFT, 2 runs (148 to 155 atoms): 2 to 3 s each on one shared H100.", "rev-vdW-DF2 relaxation of a slab in our DFT code, 8 runs (148 to 155 atoms): 155 to 809 s each on 16 vCPUs (AMD EPYC, Intel Xeon).", "rev-vdW-DF2 single point on a slab in our DFT code, with a search for lower electronic states, 3 runs (148 to 155 atoms): 31 to 305 s each on 16 vCPUs (AMD EPYC, Intel Xeon).", "a search for a fragment's poses with the learned potential PET-MAD (119 atoms): 197 s on 16 vCPUs (Intel Xeon).", "a search for a fragment's poses among spectators with the learned potential PET-MAD (155 atoms): 1,083 s on 16 vCPUs (AMD EPYC).", "r²SCAN+rVV10 single point on a slab in our DFT code, with a search for lower electronic states, 2 runs (148 to 155 atoms): 110 to 112 s each on 16 vCPUs (AMD EPYC).", "optB88-vdW single point on a slab in our DFT code, with a search for lower electronic states, 2 runs (148 to 155 atoms): 46 to 48 s each on 16 vCPUs (AMD EPYC).", "RPBE single point on a slab in our DFT code, with a search for lower electronic states, 2 runs (148 to 155 atoms): 46 to 73 s each on 16 vCPUs (AMD EPYC, Intel Xeon).", "rev-vdW-DF2 force constants of an adsorbate by finite differences in our DFT code, 2 runs (155 atoms): 330 to 1,542 s each on 16 vCPUs (AMD EPYC, Intel Xeon)."]}